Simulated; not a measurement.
{"series": "Capture at the (+4/+3) level of interstitial Pt, in several hosts", "what_changes": "the host", "about": "These values are gathered from the members' own records, and the series may have further members that aren't given here. A pair of members is compared in the methods that have both. The methods disagree on it if two put it in opposite orders, each by more than any stated margin, and it's otherwise too close to tell if one is within that margin. Signs are counted likewise. A percentage is null where the mean size is within the margin. Agreement between methods doesn't show that they're right.", "quantities": [{"quantity": "the level above the valence band, in eV", "methods_and_checks": ["DFT, in supercells of 120 to 224 sites, with the screened hybrid HSE06, r²SCAN with 1/ε∞ of exact exchange (DD-r²SCAN), the middle-range hybrid HISS and plain r²SCAN. Each has its own band edges and its own curves, along the line between the two charges' minima. A small v is a vacancy. HSE06's levels passed their lab check, missing 55 measured ones, mostly in Si, Ge and GaN, by 0.13 eV on average (10% of the gap), while HISS's and r²SCAN's failed it. HSE06's differences within a host missed by 0.14 eV, nearly their own mean size, its only three in oxides were about 0.4 eV too shallow, and no gate oxide or silicon nitride was checked."], "members": [{"member": "Pt_i in wurtzite GaN", "note": "+3 is never the stable charge. Its own record has further notes. It's outside the gap in r²SCAN.", "HSE06": 0.21, "DD-r²SCAN": 0.35, "HISS": 0.49, "r²SCAN": -0.29}, {"member": "Pt_i in α-Al₂O₃", "note": "Its own record has further notes. The search for starts, in HSE06 or r²SCAN, met a state well under its own lowest Pt_i(+4), at this charge or another, in which the host had rearranged further or another defect had formed. That state wasn't taken as a start. The search for starts, in HSE06 or r²SCAN, met a state well under its own lowest Pt_i(+3), at this charge or another, in which the host had rearranged further or another defect had formed. That state wasn't taken as a start.", "HSE06": 2.17, "DD-r²SCAN": 3.09, "HISS": 2.77, "r²SCAN": 1.4}], "agreement": {"margin": 0.03, "all methods": {"on_each_member's_sign": {"agree": 1, "disagree": 1}, "on_each_pair's_order": {"agree": 1, "disagree": 0}}, "DD-r²SCAN against HSE06": {"on_each_member's_sign": {"agree": 2, "disagree": 0}, "on_each_pair's_order": {"agree": 1, "disagree": 0}, "mean_difference": 0.53, "mean_absolute_difference_as_percent_of_the_mean_size": 44.5, "mean_absolute_difference_in_changes_between_members_as_percent_of_their_mean_size": 39.8}, "HISS against HSE06": {"on_each_member's_sign": {"agree": 2, "disagree": 0}, "on_each_pair's_order": {"agree": 1, "disagree": 0}, "mean_difference": 0.44, "mean_absolute_difference_as_percent_of_the_mean_size": 37.0, "mean_absolute_difference_in_changes_between_members_as_percent_of_their_mean_size": 16.3}, "r²SCAN against HSE06": {"on_each_member's_sign": {"agree": 1, "disagree": 1}, "on_each_pair's_order": {"agree": 1, "disagree": 0}, "mean_difference": -0.635, "mean_absolute_difference_as_percent_of_the_mean_size": 53.4, "mean_absolute_difference_in_changes_between_members_as_percent_of_their_mean_size": 13.8}}}, {"quantity": "the mean of the two charges' relaxation energies, in eV", "methods_and_checks": ["DFT, in supercells of 120 to 224 sites, with the screened hybrid HSE06, r²SCAN with 1/ε∞ of exact exchange (DD-r²SCAN), the middle-range hybrid HISS and plain r²SCAN. Each has its own band edges and its own curves, along the line between the two charges' minima. A small v is a vacancy. These missed their lab check: 20 in HSE06, mostly in GaN, were too large by 0.17 eV on average (53% of their mean), as an offset and not a factor, though changes within a host were good to 28%."], "members": [{"member": "Pt_i in wurtzite GaN", "note": "+3 is never the stable charge. Its own record has further notes.", "HSE06": 0.95, "DD-r²SCAN": 0.96, "HISS": 1.05, "r²SCAN": 0.82}, {"member": "Pt_i in α-Al₂O₃", "note": "Its own record has further notes.", "HSE06": 1.77, "DD-r²SCAN": 1.89, "HISS": 1.9, "r²SCAN": 1.65}], "agreement": {"margin": 0.03, "all methods": {"on_each_member's_sign": {"agree": 2, "disagree": 0}, "on_each_pair's_order": {"agree": 1, "disagree": 0}}, "DD-r²SCAN against HSE06": {"on_each_member's_sign": {"agree": 2, "disagree": 0}, "on_each_pair's_order": {"agree": 1, "disagree": 0}, "mean_difference": 0.065, "mean_absolute_difference_as_percent_of_the_mean_size": 4.8, "mean_absolute_difference_in_changes_between_members_as_percent_of_their_mean_size": 13.4}, "HISS against HSE06": {"on_each_member's_sign": {"agree": 2, "disagree": 0}, "on_each_pair's_order": {"agree": 1, "disagree": 0}, "mean_difference": 0.115, "mean_absolute_difference_as_percent_of_the_mean_size": 8.5, "mean_absolute_difference_in_changes_between_members_as_percent_of_their_mean_size": 3.7}, "r²SCAN against HSE06": {"on_each_member's_sign": {"agree": 2, "disagree": 0}, "on_each_pair's_order": {"agree": 1, "disagree": 0}, "mean_difference": -0.125, "mean_absolute_difference_as_percent_of_the_mean_size": 9.2, "mean_absolute_difference_in_changes_between_members_as_percent_of_their_mean_size": 1.2}}}, {"quantity": "the classical barrier to capturing a hole, in eV, where the level is in the gap and the curves give one under 2.5", "methods_and_checks": ["DFT, in supercells of 120 to 224 sites, with the screened hybrid HSE06, r²SCAN with 1/ε∞ of exact exchange (DD-r²SCAN), the middle-range hybrid HISS and plain r²SCAN. Each has its own band edges and its own curves, along the line between the two charges' minima. A small v is a vacancy. These missed their lab check: half of 16 in HSE06 were 0.12 to 2.3 eV where the measured activation energy is under 0.09, so a high one doesn't show that the real capture is slow."], "members": [{"member": "Pt_i in wurtzite GaN", "note": "+3 is never the stable charge. Its own record has further notes.", "HISS": 0.08}, {"member": "Pt_i in α-Al₂O₃", "note": "Its own record has further notes.", "HSE06": 0.03, "r²SCAN": 0.01}]}]}